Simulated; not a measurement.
{"series": "Mn adatoms on monolayer WSe₂, under strain", "what_changes": "the biaxial strain", "about": "These values are gathered from the members' own records, and the series may have further members that aren't given here. A pair of members is compared in the methods that have both. The methods disagree on it if two put it in opposite orders, each by more than any stated margin, and it's otherwise too close to tell if one is within that margin. Signs are counted likewise. A percentage is null where the mean size is within the margin. Agreement between methods doesn't show that they're right.", "quantities": [{"quantity": "barrier for hopping, in the easiest direction, in eV", "methods_and_checks": ["Plane-wave PAW in the DFT code. Sites and paths were searched on a learned potential that was corrected to each member's first method, and were converged in every semilocal one, while any hybrid's values are single points. A barrier for hopping is the highest saddle on the lowest route that was found from the adatom's lowest site to a copy of it, less that site's energy. On flat faces, mostly of metals, r²SCAN+rVV10's barriers have a median error of 26% against 87 measurements, which misses our mark of 20%. Only 9 of them weren't on metals."], "members": [{"member": "no strain", "note": "Its own record lists a doubt.", "r²SCAN+rVV10": 0.13, "HSE06": 0.008}, {"member": "1.5% of biaxial tension", "note": "Its own record lists a doubt.", "r²SCAN+rVV10": 0.174, "HSE06": 0.002}, {"member": "3% of biaxial tension", "note": "Its own record lists a doubt.", "r²SCAN+rVV10": 0.311, "HSE06": 0.243}]}, {"quantity": "adsorption energy, in eV", "methods_and_checks": ["Plane-wave PAW in the DFT code. Sites and paths were searched on a learned potential that was corrected to each member's first method, and were converged in every semilocal one, while any hybrid's values are single points. An adsorption energy is from the clean slab and the free atom, and is negative where the atom binds. Against 26 measured adsorption energies of metal atoms, nearly all on metals, r²SCAN+rVV10's median error is 26% (0.53 eV; always guessing the measured median gives 15%), and it binds too strongly in 21. That misses our mark of 10%."], "members": [{"member": "no strain", "note": "Its own record lists a doubt.", "r²SCAN+rVV10": -0.526, "HSE06+D3(BJ)": -0.435}, {"member": "1.5% of biaxial tension", "note": "Its own record lists a doubt.", "r²SCAN+rVV10": -0.587, "HSE06+D3(BJ)": -0.471}, {"member": "3% of biaxial tension", "note": "Its own record lists a doubt.", "r²SCAN+rVV10": -0.761, "HSE06+D3(BJ)": -0.642}]}]}